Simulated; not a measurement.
{"reaction": "Ga(Me-amd) + H2O → Ga(OH) + HMe-amd", "what": "Exchange of Me-amd in (N,N'-dimethylacetamidinato)gallium with H2O, in the gas", "ligands": {"Me-amd": "N,N'-dimethylacetamidinato", "OH": "hydroxo"}, "about": "Each species is calculated as one uncharged molecule in vacuum, in its lowest form found, whatever its form in a real solid, liquid or vapour. Molecules are chosen to fill series, and some have never been made.", "series": ["Exchange of Me-amd in M(Me-amd) with H2O, in the gas", "Exchange of X in GaX with H2O, in the gas"], "method": {"program": "The DFT code, in Gaussian basis sets, with all electrons and scalar relativity (X2C).", "structures": "Shapes, conformers and spins were searched with the learned potential OrbMol-v2. The lowest few of each spin were then relaxed in PBE0-D3(BJ), which also gave the harmonic vibrations. That used x2c-TZVPPall on C and H, and the energies' basis on other atoms.", "energies": "Single points on those structures, each with a search for lower electronic states, in x2c-TZVPPall (quadruple zeta from K on) with added diffuse functions, and with no counterpoise correction. Open shells are unrestricted, and so is a singlet where that lowers it. Each species has the spin that is lowest in ωB97M-V, which is the main method. ωB97M(2) is a double hybrid.", "CCSD(T)": "On restricted Hartree–Fock orbitals, in x2c-TZVPPall, plus MP2's change on going to x2c-QZVPPall with added diffuse functions. Hf to Hg instead have cc-pwCVTZ-PP and cc-pwCVQZ-PP, with core potentials. The valence is correlated, with any shells just under it, and the rest is frozen. It isn't extrapolated to a complete basis.", "thermal_terms": "An ideal gas at 1 bar, of rigid rotors with PBE0-D3(BJ)'s unscaled harmonic vibrations. The entropy of modes under about 100 cm⁻¹ is damped by Grimme's formula. Only one conformer counts, so entropies and free energies of floppy molecules are rough. All the methods share these terms, and the spin–orbit shift.", "charges_and_bond_orders": "Intrinsic charges and spin populations come from the DFT code's own form of intrinsic atomic orbitals, and bond orders are Wiberg–Mayer indices in similar orbitals.", "spin_orbit_coupling": "Only degenerate radicals' first-order lowering is counted, from their PBE0 orbitals, or for a free atom from the DFT code's built-in PBE atom."}, "check_against_measurements": "This reaction counts as unchecked, as the check had too few cases like it. On 30 measured exchange enthalpies (nearly all the mean, per ligand, of replacing all of a centre's halides, methyls or hydrides with HF or water), ωB97M-V is off by a mean of 5 kJ/mol (11%), and passes the marks that were set beforehand.", "check_of_the_search": "Of 139 random reactions that were searched again, with 2.5 times the effort and other random starts, 0 of 263 species and 2 of 32 saddles came out over 4 kJ/mol lower. The largest fall in a barrier was 41 kJ/mol (13%). The reaction enthalpies moved by a mean of 0.1 kJ/mol (0.04%). That leaves out 1 whose repeat hadn't ended.", "products_less_reactants": {"enthalpy_at_298_K_kJ_per_mol": {"ωB97M-V": -11.7, "PBE0-D3(BJ)": -3.7, "r²SCAN-D4": -6.2, "ωB97M(2)": -9.3, "CCSD(T)": -4.5}, "agreement": "The 5 values leave its sign open, as at least one is within 4 kJ/mol of zero. They span 8 kJ/mol, or 68% of ωB97M-V's.", "its_parts_kJ_per_mol": {"ωB97M-V electronic energy": -12.9, "spin–orbit shift": 0.0, "PBE0-D3(BJ) zero-point energy": 5.1, "heating to 298 K": -3.8}, "PBE0-D3(BJ)_entropy_at_298_K_J_per_mol_K": 13, "ωB97M-V_Gibbs_energy_at_1_bar_kJ_per_mol": {"298 K": -16, "500 K": -20, "700 K": -24}, "D3(BJ)_dispersion's_part_of_PBE0's_value_kJ_per_mol": 4.5}, "barrier": {"path": "One step, in the reactant's spin, in which one molecule of the co-reactant binds to the centre, and passes a hydrogen to the leaving ligand's donor atom. No other mechanism was searched, and one may be faster. Any complex of the two reactants isn't calculated here. Where a Lewis acid meets a base such as NH3 or H2O, the barrier from their complex can be higher by 100 kJ/mol or more.", "search": "It's the lowest found in 16 tries with the learned potential OrbMol-v2, refined in PBE0-D3(BJ). It was followed downhill to both sides in PBE0-D3(BJ) too. ", "check_against_measurements": "This kind of step is unchecked, as the check had no such case. A check on 9 measured activation energies (of β-hydride elimination from alkyls of B, Al and Ga, and of the decay of SiH4, Si2H6 and GeH4) missed its marks, as only 5 gave a saddle in PBE0. With ωB97M-V added for such saddles, 9 of the same cases give one, and ωB97M-V is off by a mean of 10 kJ/mol (6.3%), and most on Si2H6, whose saddle lies under its products. Its changes between like molecules are 83% off, and too few are clear for a verdict.", "notes": ["The saddle lies below the separate reactants, which first bind to each other.", "In enthalpy the saddle lies below the separate products, so parting those takes more than this barrier."], "from_the_separate_reactants_to_the_saddle_without_tunnelling": {"enthalpy_at_298_K_kJ_per_mol": {"ωB97M-V": -21.5, "PBE0-D3(BJ)": -25.3, "r²SCAN-D4": -29.0, "ωB97M(2)": -19.7, "CCSD(T)": -18.1}, "agreement": "The 5 values agree on its sign. They span 11 kJ/mol, or 51% of ωB97M-V's.", "its_parts_kJ_per_mol": {"ωB97M-V electronic energy": -24.2, "spin–orbit shift": 0.0, "PBE0-D3(BJ) zero-point energy": 9.7, "heating to 298 K": -7.1}, "PBE0-D3(BJ)_entropy_at_298_K_J_per_mol_K": -160, "ωB97M-V_Gibbs_energy_at_1_bar_kJ_per_mol": {"298 K": 26, "500 K": 58, "700 K": 89}, "D3(BJ)_dispersion's_part_of_PBE0's_value_kJ_per_mol": -8.7}, "saddle_in_PBE0-D3(BJ)": {"imaginary_wavenumber_cm⁻¹": 71, "breaking": [{"bond": "O–H", "length_Å": 1.019, "order": 0.64}, {"bond": "Ga–N", "length_Å": 2.763, "order": 0.13}], "forming": [{"bond": "N–H", "length_Å": 1.634, "order": 0.18}, {"bond": "Ga–O", "length_Å": 2.305, "order": 0.31}], "moving_hydrogen's_intrinsic_charge_e": 0.37, "centre's_intrinsic_charge_e": 0.35, "atoms_Å": "Ga 0.000 0.000 0.000; C -2.750 3.028 -0.278; N -2.136 1.726 -0.305; C -2.663 0.718 0.346; C -3.980 0.779 1.062; N -1.948 -0.410 0.369; C -2.461 -1.618 0.956; H -2.889 3.421 0.736; H -2.104 3.732 -0.804; H -3.726 3.053 -0.781; H -3.830 0.659 2.138; H -4.498 1.718 0.888; H -4.623 -0.041 0.737; H -2.796 -1.494 1.993; H -1.669 -2.371 0.965; H -3.296 -2.041 0.385; O -0.673 0.568 -2.130; H -1.306 1.161 -1.594; H -0.036 1.148 -2.550"}}, "rates": {"method": "Transition-state theory for this one path, with no tunnelling or recrossing, for a free precursor molecule in 100 Pa of the co-reactant. It's capped where the step or its reverse would outrun the collisions of hard spheres 5 Å across. Where the two bind by over about 90 kJ/mol, most of the precursor can be held as their complex, and reacts more slowly than this. It's the forward rate alone, in the high-pressure limit, so a small molecule at a reactor's pressure can be far slower, and a surface far faster. The rates aren't checked against measurements, and an error of 10 kJ/mol changes one 8-fold at 300 °C. The methods share their entropies, whose error can be tenfold too, and isn't in the spread.", "200 °C": {"log10_of_the_rate_per_s": {"ωB97M-V": 4.1, "PBE0-D3(BJ)": 4.5, "r²SCAN-D4": 4.9, "ωB97M(2)": 3.9, "CCSD(T)": 3.7}, "spread_across_methods_in_powers_of_ten": 1.2, "in_ωB97M-V": {"set_by": "the saddle", "ΔH_kJ_per_mol": -22, "log10_of_the_prefactor_of_exp(−ΔH/RT)_per_s": 1.6}}, "300 °C": {"log10_of_the_rate_per_s": {"ωB97M-V": 3.7, "PBE0-D3(BJ)": 4.1, "r²SCAN-D4": 4.4, "ωB97M(2)": 3.6, "CCSD(T)": 3.4}, "spread_across_methods_in_powers_of_ten": 1.0, "in_ωB97M-V": {"set_by": "the saddle", "ΔH_kJ_per_mol": -22, "log10_of_the_prefactor_of_exp(−ΔH/RT)_per_s": 1.7}}, "400 °C": {"log10_of_the_rate_per_s": {"ωB97M-V": 3.5, "PBE0-D3(BJ)": 3.8, "r²SCAN-D4": 4.1, "ωB97M(2)": 3.4, "CCSD(T)": 3.3}, "spread_across_methods_in_powers_of_ten": 0.9, "in_ωB97M-V": {"set_by": "the saddle", "ΔH_kJ_per_mol": -22, "log10_of_the_prefactor_of_exp(−ΔH/RT)_per_s": 1.9}}}, "species": [{"species": "Ga(Me-amd)", "name": "(N,N'-dimethylacetamidinato)gallium", "formula": "C4H9GaN2", "spin": "singlet", "spins_tried": ["singlet", "triplet"], "starts_relaxed": {"by the learned potential": 30, "by DFT, until clearly higher": 2}, "in_PBE0-D3(BJ)": {"bonds_to_the_centre": [{"ligand": "Me-amd", "count": 1, "binds": "by 2 of its 2 possible donor atoms", "distances_Å": {"Ga–N": [2.115, 2.124]}, "sum_of_those_bonds'_orders": 1.06, "ligand's_intrinsic_charge_e": -0.31}], "angles_degrees": {"N–Ga–N": [63]}, "centre's_charge_e": {"intrinsic": 0.31, "Bader": 0.64}, "dipole_moment_D": 2.85, "highest_filled_level_eV": -5.66, "orbital_gap_eV": 4.71, "zero_point_energy_kJ_per_mol": 340.9, "entropy_at_298_K_J_per_mol_K": 406, "strongest_harmonic_infrared_bands_[cm⁻¹,km/mol]": [[1258, 128], [1434, 145], [1559, 85], [1590, 371], [2987, 234]], "atoms_Å": "Ga 0.000 0.000 0.000; C -2.372 2.405 -0.094; N -1.780 1.138 0.220; C -2.471 0.070 0.575; C -3.958 0.028 0.728; N -1.704 -0.991 0.769; C -2.231 -2.278 1.110; H -2.878 2.861 0.766; H -1.584 3.094 -0.401; H -3.094 2.356 -0.919; H -4.218 -0.329 1.727; H -4.413 1.003 0.571; H -4.386 -0.681 0.015; H -2.746 -2.280 2.080; H -1.409 -2.991 1.183; H -2.935 -2.670 0.364"}}, {"species": "H2O", "name": "water", "formula": "H2O", "smiles": "O", "spin": "singlet"}, {"species": "Ga(OH)", "name": "hydroxogallium", "formula": "HGaO", "spin": "singlet", "spins_tried": ["singlet", "triplet"], "starts_relaxed": {"by the learned potential": 14, "by DFT, until clearly higher": 6}, "in_PBE0-D3(BJ)": {"bonds_to_the_centre": [{"ligand": "OH", "count": 1, "distances_Å": {"Ga–O": 1.805}, "bond_order": 0.97, "relaxed_force_constant_N_per_m": 294, "ligand's_intrinsic_charge_e": -0.48}], "centre's_charge_e": {"intrinsic": 0.48, "Bader": 0.7}, "dipole_moment_D": 1.39, "highest_filled_level_eV": -7.16, "orbital_gap_eV": 5.98, "zero_point_energy_kJ_per_mol": 30.0, "entropy_at_298_K_J_per_mol_K": 247, "strongest_harmonic_infrared_bands_[cm⁻¹,km/mol]": [[463, 93], [633, 120], [3922, 51]], "atoms_Å": "Ga 0.000 0.000 0.000; O -0.190 -1.618 -0.779; H 0.450 -2.329 -0.811"}}, {"species": "HMe-amd", "name": "N,N'-dimethylacetamidine", "formula": "C4H10N2", "smiles": "CN=C(C)NC", "spin": "singlet"}], "run_times": ["search over shapes, conformers and spins, with the learned potential OrbMol-v2, 4 runs (3 to 16 atoms): 12 to 53 s each on 4 vCPUs (AMD EPYC).", "PBE0-D3(BJ) relaxations and vibrations, in the DFT code (16 atoms): 207 s on 8 vCPUs (AMD EPYC).", "single points in four functionals, with PBE0's charges and bond orders, in the DFT code, 2 runs (16 to 19 atoms): 97 to 165 s each on 8 vCPUs (AMD EPYC).", "PBE0-D3(BJ) relaxations and vibrations, in the DFT code, 3 runs (3 to 16 atoms): 7 to 70 s each on 4 vCPUs (AMD EPYC).", "single points in four functionals, with PBE0's charges and bond orders, in the DFT code, 3 runs (3 to 16 atoms): 13 to 51 s each on 4 vCPUs (AMD EPYC).", "CCSD(T) in a triple-zeta basis, and MP2 in a quadruple-zeta one, in the DFT code, 3 runs (16 to 19 atoms): 42 to 368 s each on 16 vCPUs (AMD EPYC).", "CCSD(T) in a triple-zeta basis, and MP2 in a quadruple-zeta one, in the DFT code, 2 runs (3 atoms): 3 to 7 s each on 4 vCPUs (AMD EPYC).", "search for the saddle point, with the learned potential OrbMol-v2 (19 atoms): 367 s on 4 vCPUs (AMD EPYC).", "PBE0-D3(BJ) saddle search and vibrations, in the DFT code (19 atoms): 432 s on 8 vCPUs (AMD EPYC)."]}